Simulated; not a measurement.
{"formula": "AgHg2GaS4", "space_group": "I-42m", "property": "point defect", "of": {"defect": "Ag vacancy"}, "method": {"name": "HSE06 supercell at one k-point, with the atoms held where r²SCAN left them after a search in PBEsol, and corrected for its size", "program": "VASP 6.6.1, with our DFT code for the band gap and the permittivities, and pydefect 0.10.1 for the correction", "known_error": "This sort of defect wasn't checked systematically, but donors' levels deeper than 0.1 eV were 0.3 eV from measured ones on average, and anion vacancies' 0.5 eV."}, "notes": ["Charges from +1 to −1 were calculated, in a supercell of 48 atoms whose images lie 10.8 Å apart. There, at one mean-value k-point, away from Γ, VASP relaxed eight defect structures with PBEsol, and then, with r²SCAN, the best at each charge that the defect held. A relaxation stops, often at its first step in the second functional, once it is predicted to gain under 4 meV more in the first or 8 meV in the second, and that gain is counted. One that runs out of steps may have up to 50 meV left. The size correction (after Kumagai and Oba) uses a static permittivity of 13.5 to 19.1 by axis, from our DFT code's perturbation theory with r²SCAN. That functional gives this crystal a direct gap of only 0.53 eV, so the permittivity is a rough one, from a coarse k-mesh that avoids the points of high symmetry.", "Only the nearest neighbours are listed, so longer bonds may be left out.", "The remaining notes are on the crystal's structure and ground state.", "r²SCAN puts Cu's and Ag's filled d levels too high, so such a compound's gap is typically 0.6 to 1.1 eV too narrow, and can close."], "caution": "Some of these results are doubtful; see the notes after them.", "structure": {"cell": {"a": 5.841, "c": 11.124}, "sites": [["Ag", "2a", 0, 0, 0], ["Hg", "4d", 0, 0.5, 0.25], ["Ga", "2b", 0, 0, 0.5], ["S", "8i", 0.2304, 0.2304, 0.3856]], "relaxed_in": "r²SCAN", "starting_structure": "a calculated one, made by putting other elements into a structure from the Materials Project or the Crystallography Open Database and relaxing it with the learned potential PET-OMat"}, "values": {"host_band_gap_eV": 1.19, "stable_charges": [1, -1], "further_charges_may_be_stable": true, "transition_levels": [{"charges": "+1/-1", "above_valence_band_eV": 0.33, "below_conduction_band_eV": 0.86}]}, "ground_state": {"method": "r²SCAN", "program": "our DFT code", "energy_above_hull_meV_per_atom": 18, "magnetic_order": "none"}, "notes_on_the_results": {"notes": ["VASP then ran HSE06 on two of the defect's structures and on the perfect cell, with the atoms held. Those are the states that were stable in r²SCAN or might become so, and the hybrid hasn't tested any other charge. The valence-band top is the perfect cell's highest level, moved by r²SCAN's step from its k-point to the true top, and the gap of 1.2 eV is HSE06's by our DFT code. These values leave out spin–orbit coupling, which hardly changes the ground state's gap.", "As the Fermi level rises through the gap, the defect's charge goes from +1 to −1. (+1/−1) lies 0.33 eV above the valence-band top and 0.86 eV below the conduction-band bottom. It takes more than one electron at once (negative U), and there the charge 0 lies 0.30 eV higher by a hydrogen-like estimate.", "Counting from the valence-band top, the study from r²SCAN's energies, in the same gap, has (+1/−1) at 0.24 eV.", "At a charge of −1, its 4 nearest S (at first 2.56 Å away) move about 0.15 Å inwards. At a charge of +1, one S atom nearby moves 1.0 Å, and then has 1 S at 2.09 Å and 1 Ga at 2.40 Å, while one other S atom moves 0.9 Å.", "The study in r²SCAN has these doubts, which the hybrid hasn't tested. With the Fermi level at the valence-band top, Hg on Ag's site and a distant vacancy of Hg together cost 0.7 eV less, so there this vacancy may turn into such a pair."]}, "run_times": {"this_property": ["Our DFT code, HSE06 single point with band energies (8 atoms, 75 k-points, bands at 1 k-point): 32 s on 16 vCPUs (AMD EPYC).", "Our DFT code, r²SCAN single point with band energies (8 atoms, 5×5×5 k-mesh, bands at 4 k-points): 8 s on 4 vCPUs (AMD EPYC).", "Our DFT code, r²SCAN DFPT permittivity and Born charges with their ground state (8 atoms, 75 k-points): 8.0 min on 4 vCPUs (AMD EPYC).", "Our DFT code, r²SCAN DFPT Γ-point phonons with their ground state (8 atoms, 75 k-points): 7.8 min on 16 vCPUs (AMD EPYC).", "pydefect, finite-size charge corrections, 9 runs: 2 s each on 4 vCPUs, summing to 18 s.", "Its runs, timed or not, include those on the perfect crystal, and the semilocal search for the defect's structures."]}}